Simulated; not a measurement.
{"series": "Ions by the loss of NtBu from M(NtBu)Br2, in the gas", "what_changes": "the central atom, M", "about": "These values are gathered from the members' own records, and the series may have further members that aren't given here. A pair of members is compared in the methods that have both. The methods disagree on it if two put it in opposite orders, each by more than any stated margin, and it's otherwise too close to tell if one is within that margin. Signs are counted likewise. A percentage is null where the mean size is within the margin. Agreement between methods doesn't show that they're right.", "quantities": [{"quantity": "the threshold at 0 K of dissociative attachment, with the electron on what is lost, in eV", "methods_and_checks": ["A threshold is the least energy that an electron has to bring for the parts at rest, with no barrier or resonance calculated, and a negative one means that the step gives out energy. Single points in PySCF, in a triple-zeta basis with diffuse functions (quadruple zeta for CCSD(T)), on ωB97X-D3(BJ) structures, with a shared spin–orbit shift and, unless the value is vertical, zero-point energy. A member may never have been made. Each ion has the lowest form that any start reached. Other isomers weren't searched for, and may lie lower. Thresholds of attachment aren't checked against measurements."], "members": [{"member": "e⁻ + Nb(NtBu)Br2 → NbBr2 + NtBu⁻", "ωB97M-V": 5.02, "PBE0-D3(BJ)": 5.05, "r²SCAN-D4": 5.03, "B2GP-PLYP-D3(BJ)": 5.55}, {"member": "e⁻ + Ta(NtBu)Br2 → TaBr2 + NtBu⁻", "note": "The doublet of TaBr2 lies too close to its quartet to be sure of its spin.", "ωB97M-V": 5.89, "PBE0-D3(BJ)": 5.86, "r²SCAN-D4": 5.83, "B2GP-PLYP-D3(BJ)": 6.32}, {"member": "e⁻ + Mo(NtBu)Br2 → MoBr2 + NtBu⁻", "ωB97M-V": 4.51, "PBE0-D3(BJ)": 4.59, "r²SCAN-D4": 4.57, "B2GP-PLYP-D3(BJ)": 5.08}], "agreement": {"margin": 0.05, "all methods": {"on_each_member's_sign": {"agree": 3, "disagree": 0}, "on_each_pair's_order": {"agree": 3, "disagree": 0}}, "PBE0-D3(BJ) against ωB97M-V": {"on_each_member's_sign": {"agree": 3, "disagree": 0}, "on_each_pair's_order": {"agree": 3, "disagree": 0}, "mean_difference": 0.0267, "mean_absolute_difference_as_percent_of_the_mean_size": 0.9, "mean_absolute_difference_in_changes_between_members_as_percent_of_their_mean_size": 8.0}, "r²SCAN-D4 against ωB97M-V": {"on_each_member's_sign": {"agree": 3, "disagree": 0}, "on_each_pair's_order": {"agree": 3, "disagree": 0}, "mean_difference": 0.00333, "mean_absolute_difference_as_percent_of_the_mean_size": 0.8, "mean_absolute_difference_in_changes_between_members_as_percent_of_their_mean_size": 8.7}, "B2GP-PLYP-D3(BJ) against ωB97M-V": {"on_each_member's_sign": {"agree": 3, "disagree": 0}, "on_each_pair's_order": {"agree": 3, "disagree": 0}, "mean_difference": 0.51, "mean_absolute_difference_as_percent_of_the_mean_size": 9.9, "mean_absolute_difference_in_changes_between_members_as_percent_of_their_mean_size": 10.1}}}, {"quantity": "the threshold at 0 K of dissociative ionisation, in eV", "methods_and_checks": ["A threshold is the least energy that an electron has to bring for the parts at rest, with no barrier or resonance calculated, and a negative one means that the step gives out energy. Single points in PySCF, in a triple-zeta basis with diffuse functions (quadruple zeta for CCSD(T)), on ωB97X-D3(BJ) structures, with a shared spin–orbit shift and, unless the value is vertical, zero-point energy. A member may never have been made. Each ion has the lowest form that any start reached. Other isomers weren't searched for, and may lie lower. The check that follows covers only the members that are marked as within it. On 16 measured thresholds of dissociative ionisation (of halomethanes, three hydrides and three carbonyls), ωB97M-V is off by a mean of 0.25 eV (2.1%), which passes the limit of 3% that was set beforehand, as do its trends."], "members": [{"member": "e⁻ + Nb(NtBu)Br2 → NbBr2⁺ + NtBu + 2 e⁻", "ωB97M-V": 13.22, "PBE0-D3(BJ)": 13.13, "r²SCAN-D4": 13.14, "B2GP-PLYP-D3(BJ)": 13.62}, {"member": "e⁻ + Ta(NtBu)Br2 → TaBr2⁺ + NtBu + 2 e⁻", "ωB97M-V": 13.75, "PBE0-D3(BJ)": 13.65, "r²SCAN-D4": 13.64, "B2GP-PLYP-D3(BJ)": 14.06}, {"member": "e⁻ + Mo(NtBu)Br2 → MoBr2⁺ + NtBu + 2 e⁻", "ωB97M-V": 13.33, "PBE0-D3(BJ)": 13.21, "r²SCAN-D4": 13.16, "B2GP-PLYP-D3(BJ)": 13.63}], "agreement": {"margin": 0.05, "all methods": {"on_each_member's_sign": {"agree": 3, "disagree": 0}, "on_each_pair's_order": {"agree": 2, "disagree": 0, "too_close_to_tell": 1}}, "PBE0-D3(BJ) against ωB97M-V": {"on_each_member's_sign": {"agree": 3, "disagree": 0}, "on_each_pair's_order": {"agree": 3, "disagree": 0}, "mean_difference": -0.103, "mean_absolute_difference_as_percent_of_the_mean_size": 0.8, "mean_absolute_difference_in_changes_between_members_as_percent_of_their_mean_size": 5.7}, "r²SCAN-D4 against ωB97M-V": {"on_each_member's_sign": {"agree": 3, "disagree": 0}, "on_each_pair's_order": {"agree": 2, "disagree": 0, "too_close_to_tell": 1}, "mean_difference": -0.12, "mean_absolute_difference_as_percent_of_the_mean_size": 0.9, "mean_absolute_difference_in_changes_between_members_as_percent_of_their_mean_size": 17.0}, "B2GP-PLYP-D3(BJ) against ωB97M-V": {"on_each_member's_sign": {"agree": 3, "disagree": 0}, "on_each_pair's_order": {"agree": 2, "disagree": 0, "too_close_to_tell": 1}, "mean_difference": 0.337, "mean_absolute_difference_as_percent_of_the_mean_size": 2.5, "mean_absolute_difference_in_changes_between_members_as_percent_of_their_mean_size": 18.9}}}, {"quantity": "the threshold at 0 K of dissociative attachment, with the electron on what remains, in eV", "methods_and_checks": ["A threshold is the least energy that an electron has to bring for the parts at rest, with no barrier or resonance calculated, and a negative one means that the step gives out energy. Single points in PySCF, in a triple-zeta basis with diffuse functions (quadruple zeta for CCSD(T)), on ωB97X-D3(BJ) structures, with a shared spin–orbit shift and, unless the value is vertical, zero-point energy. A member may never have been made. Each ion has the lowest form that any start reached. Other isomers weren't searched for, and may lie lower. Thresholds of attachment aren't checked against measurements."], "members": [{"member": "e⁻ + Nb(NtBu)Br2 → NbBr2⁻ + NtBu", "note": "The triplet of NbBr2⁻ lies too close to its quintet to be sure of its spin.", "ωB97M-V": 3.64, "PBE0-D3(BJ)": 3.56, "r²SCAN-D4": 3.66, "B2GP-PLYP-D3(BJ)": 4.23}, {"member": "e⁻ + Ta(NtBu)Br2 → TaBr2⁻ + NtBu", "note": "The methods disagree on the spin of TaBr2⁻: the singlet is lower in r²SCAN-D4, by up to 0.07 eV. The relaxed TaBr2⁻ is taken as the triplet in every method.", "ωB97M-V": 4.28, "PBE0-D3(BJ)": 4.55, "r²SCAN-D4": 4.73, "B2GP-PLYP-D3(BJ)": 4.84}, {"member": "e⁻ + Mo(NtBu)Br2 → MoBr2⁻ + NtBu", "ωB97M-V": 2.2, "PBE0-D3(BJ)": 2.2, "r²SCAN-D4": 2.32, "B2GP-PLYP-D3(BJ)": 2.76}], "agreement": {"margin": 0.05, "all methods": {"on_each_member's_sign": {"agree": 3, "disagree": 0}, "on_each_pair's_order": {"agree": 3, "disagree": 0}}, "PBE0-D3(BJ) against ωB97M-V": {"on_each_member's_sign": {"agree": 3, "disagree": 0}, "on_each_pair's_order": {"agree": 3, "disagree": 0}, "mean_difference": 0.0633, "mean_absolute_difference_as_percent_of_the_mean_size": 3.5, "mean_absolute_difference_in_changes_between_members_as_percent_of_their_mean_size": 16.8}, "r²SCAN-D4 against ωB97M-V": {"on_each_member's_sign": {"agree": 3, "disagree": 0}, "on_each_pair's_order": {"agree": 3, "disagree": 0}, "mean_difference": 0.197, "mean_absolute_difference_as_percent_of_the_mean_size": 5.8, "mean_absolute_difference_in_changes_between_members_as_percent_of_their_mean_size": 20.7}, "B2GP-PLYP-D3(BJ) against ωB97M-V": {"on_each_member's_sign": {"agree": 3, "disagree": 0}, "on_each_pair's_order": {"agree": 3, "disagree": 0}, "mean_difference": 0.57, "mean_absolute_difference_as_percent_of_the_mean_size": 16.9, "mean_absolute_difference_in_changes_between_members_as_percent_of_their_mean_size": 1.4}}}]}